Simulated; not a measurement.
{"material": "amorphous SiO₂/largely crystalline HfO₂ with an oxide layer of 75% V and 25% Ti", "family": "dipole layers between amorphous silica and largely crystalline hafnia", "design": {"dopant": "V", "codopant": "Ti", "share": 25}, "added_cations_1e14_per_cm2": {"Ti": 1.81, "V": 5.44}, "method": "Learned potentials made this structure. NEP89 quenched the two films, and PET-MAD relaxed them, and then, with every mass set to 25 u, melted the middle of the stack at 5000 K, held it at 3200 K for 4.5 ps, cooled it to 1400 K in 9 ps and then to 100 K, and relaxed it. r²SCAN at 500 eV (PAW, Γ point, dipole correction) then relaxed it for up to 12 steps, towards 0.12 eV/Å. Atoms tagged 0 stayed where the potentials put them, and those tagged 2 moved as one body. The undoped stacks' and crystalline oxides' values were calculated beforehand in the DFT code, with the same PAW files. A threshold shift is the vacuum step of a blank, which is the same stack with a layer of HfO₂, less this stack's.", "check_against_measurements": "This method missed its check: for six elements, differences between mean shifts were 0.32 V off, where 0.25 was allowed and predicting no change gives 0.44. That supports a large change's direction, and not its size. The other quantities are unchecked. Measured with Ti alone, in other stacks: about +0.25 V for 1 nm of its oxide (Maeng et al., Applied Physics Letters 96, 082905, 2010). No measured shift was compared for V.", "limits": "There is no silicon channel, gate metal or fixed charge, and the layer was put at the interface by hand. The potentials have no explicit long-range electrostatics. PET-MAD's energies favour large dipoles more than r²SCAN's do, so it probably exaggerates differences between layers. The slab's free faces can set its gap. The melt's height is fixed by an assumed volume for each oxide, which the added thickness mostly repeats.", "note": "This is one small glass. Its step scatters from glass to glass by 0.6 to 1.2 V, depending on the layer, so only the mean of many is a prediction. A state's shares are as the DFT code divides it among the atoms, and another division would give other shares.", "zero_of_the_shifts": "The blank only adds HfO₂ to HfO₂, which should shift nothing, yet its vacuum step lies 0.26 ± 0.05 V from that of the stack with no layer, for an unknown cause. So the zero of these shifts is unsure by about that much, and those from the blank were mostly more negative than the measured ones. This layer's mean shift is negative from the blank and positive from the stack with no layer, so the calculation doesn't show which way it moves a threshold.", "threshold_shift_of_all_cells_V": {"mean": -0.222, "standard_error": 0.061, "cells": 125, "mean_from_the_stack_with_no_layer": 0.061}, "r2SCAN": {"vacuum_step_hafnia_less_silica_eV": -1.477, "slab_gap_eV": 1.587, "highest_filled_state_shares": {"Si": 0.02, "O": 0.94, "Hf": 0.02, "Ti": 0.0, "V": 0.01}, "lowest_empty_state_shares": {"Si": 0.0, "O": 0.24, "Hf": 0.03, "Ti": 0.0, "V": 0.73}, "threshold_shift_V": 0.237, "largest_force_left_eV_per_angstrom": 0.112, "dopants": {"Ti": {"effective_coordination_number": 4.17, "oxygen_bond_angstrom": 1.846, "share_of_its_oxygens_on_Si": 0.56, "share_of_its_oxygens_on_Hf": 0.11}, "V": {"effective_coordination_number": 3.92, "oxygen_bond_angstrom": 1.746, "share_of_its_oxygens_on_Si": 0.23, "share_of_its_oxygens_on_Hf": 0.58}}, "Si_O_Si_bridges": 42, "oxygens_on_one_Si": 12, "O_O_bonds": 0}, "structure_from_the_learned_potentials": {"cell_angstrom": [10.5, 10.5, 30.0], "elements": "Si Si O O O O Si Si O Si Si Si O O Si O O O O O Si Si Si O Si Si O O Si Si O Si O O O O O Si Si O O O O O O O O O O O Si O Si O O O Si O O O Si O O O O O O O O Si Si O O O O O Hf Hf Hf O O O Hf O O O O O Hf O Hf O Hf O O O O Hf O O Hf O Hf Hf Hf O O Hf Hf O Hf O O O O O Hf O O O O O Hf Hf Hf O Hf O Hf O O O O O O Hf O O O O O Hf O Hf O O Ti O O Ti V V O O V O O O O O O O V O O V O O O O V", "tags": "111011101000100000101010100111110001000011100110010010100101111001100101112111111212122221212121122212221112112222121112212121122211112222221121111111111111111111111111111", "positions_angstrom": [[9.552, 9.712, 13.453], [8.125, 1.091, 9.369], [1.997, 5.74, 9.748], [2.651, 1.291, 7.388], [8.636, 8.611, 12.626], [9.93, 9.018, 10.328], [3.627, 8.311, 12.953], [8.625, 1.405, 6.279], [9.632, 6.605, 11.114], [2.862, 2.906, 7.319], [1.826, 6.92, 8.672], [10.411, 3.842, 6.229], [10.371, 9.117, 14.709], [6.499, 3.457, 7.552], [7.624, 4.631, 7.596], [4.256, 3.054, 6.397], [7.015, 5.874, 6.772], [8.949, 10.359, 5.856], [5.306, 8.264, 12.945], [7.37, 8.236, 5.73], [0.072, 10.423, 10.83], [3.783, 0.12, 7.426], [2.58, 4.294, 10.165], [3.461, 9.398, 6.395], [8.941, 8.048, 11.113], [7.291, 8.768, 8.937], [8.755, 1.414, 7.922], [1.749, 7.308, 15.681], [9.242, 5.432, 12.157], [7.506, 3.915, 10.378], [4.269, 6.878, 16.016], [5.036, 4.407, 12.217], [2.096, 7.242, 5.525], [6.136, 8.044, 8.047], [7.091, 1.838, 5.793], [2.643, 4.823, 15.464], [9.135, 4.276, 7.142], [0.604, 6.722, 6.013], [6.324, 7.329, 6.583], [3.176, 3.6, 8.777], [10.258, 2.409, 12.841], [0.193, 10.247, 12.426], [7.33, 2.364, 9.959], [7.843, 4.937, 9.16], [9.776, 2.42, 5.647], [7.51, 7.996, 10.337], [1.704, 8.328, 9.403], [1.421, 3.504, 6.812], [3.222, 7.095, 7.848], [8.713, 4.105, 11.418], [3.409, 7.758, 6.37], [8.639, 8.682, 7.978], [2.997, 6.361, 15.142], [4.869, 7.239, 5.861], [3.295, 8.828, 11.414], [10.0, 7.893, 5.748], [8.78, 8.806, 6.329], [1.591, 0.16, 10.305], [7.026, 10.352, 9.184], [6.162, 4.401, 11.078], [0.861, 3.546, 12.492], [5.405, 5.713, 13.19], [1.372, 3.502, 10.93], [5.224, 0.85, 7.201], [3.758, 9.966, 8.887], [0.106, 4.973, 12.869], [3.698, 4.508, 11.327], [0.204, 5.249, 5.392], [0.657, 6.54, 7.63], [2.674, 9.459, 10.027], [5.748, 2.313, 6.68], [9.429, 0.954, 10.334], [5.775, 3.875, 18.82], [6.2, 2.564, 20.97], [7.924, 2.557, 24.602], [2.122, 3.37, 13.474], [3.482, 0.869, 16.613], [4.722, 4.285, 20.416], [4.688, 7.903, 20.433], [3.694, 6.127, 20.734], [0.914, 2.578, 20.96], [2.674, 6.062, 24.596], [9.997, 7.875, 20.525], [10.366, 2.56, 24.545], [1.903, 9.847, 17.001], [7.926, 6.056, 24.598], [2.667, 9.561, 24.6], [10.319, 7.813, 22.589], [9.07, 7.809, 24.175], [8.287, 7.798, 19.345], [6.484, 9.557, 23.075], [9.025, 6.054, 20.762], [9.071, 0.806, 24.177], [6.954, 6.259, 17.919], [7.597, 4.304, 22.786], [0.734, 4.372, 18.985], [9.04, 9.9, 20.607], [3.818, 0.808, 24.175], [5.07, 0.807, 22.591], [7.599, 0.805, 22.789], [2.112, 2.728, 19.118], [5.07, 7.806, 22.588], [3.818, 7.81, 24.172], [3.82, 4.309, 24.177], [7.178, 2.58, 19.114], [6.202, 9.496, 20.974], [0.968, 6.082, 20.977], [1.234, 6.062, 23.069], [7.32, 9.611, 19.253], [6.258, 6.081, 20.651], [6.484, 6.056, 23.074], [7.598, 7.808, 22.787], [5.07, 4.307, 22.592], [10.321, 0.808, 22.59], [0.971, 9.516, 20.937], [10.367, 6.061, 24.542], [2.116, 6.108, 19.357], [3.149, 6.832, 13.526], [2.376, 2.646, 17.13], [2.348, 7.812, 22.781], [2.349, 0.811, 22.784], [3.594, 9.604, 20.634], [6.483, 2.554, 23.075], [5.624, 8.121, 16.712], [1.231, 9.562, 23.07], [8.588, 0.733, 18.599], [4.674, 0.838, 20.502], [10.362, 9.562, 24.545], [1.234, 2.56, 23.072], [2.673, 2.561, 24.601], [7.357, 9.605, 17.045], [6.735, 7.399, 15.018], [7.244, 2.131, 17.001], [9.0, 2.25, 20.526], [5.109, 9.557, 24.543], [9.071, 4.305, 24.173], [5.115, 2.557, 24.549], [5.116, 6.061, 24.548], [7.919, 9.557, 24.608], [2.349, 4.31, 22.786], [3.602, 2.559, 20.612], [9.987, 4.254, 20.507], [10.32, 4.306, 22.587], [2.053, 9.499, 19.131], [7.737, 2.931, 14.429], [9.532, 1.038, 16.053], [1.586, 9.046, 15.342], [0.713, 7.795, 18.963], [0.249, 3.175, 15.331], [9.284, 2.075, 14.352], [6.505, 7.012, 13.438], [8.161, 0.714, 16.937], [3.201, 7.802, 18.916], [4.61, 9.702, 16.409], [5.962, 3.069, 14.903], [8.584, 0.43, 13.829], [4.963, 1.935, 15.744], [6.05, 0.792, 19.076], [7.994, 6.106, 12.988], [5.152, 3.203, 13.276], [2.868, 9.296, 14.016], [5.728, 8.36, 18.747], [1.897, 3.106, 15.263], [3.21, 4.442, 19.003], [8.329, 4.345, 19.217], [10.088, 0.871, 20.581], [3.25, 0.804, 18.77], [5.848, 4.454, 15.627], [0.617, 0.846, 19.221], [2.293, 1.382, 15.065], [7.567, 6.03, 19.406]]}, "structure_after_r2SCAN": {"cell_angstrom": [10.5, 10.5, 30.0], "elements": "Si Si O O O O Si Si O Si Si Si O O Si O O O O O Si Si Si O Si Si O O Si Si O Si O O O O O Si Si O O O O O O O O O O O Si O Si O O O Si O O O Si O O O O O O O O Si Si O O O O O Hf Hf Hf O O O Hf O O O O O Hf O Hf O Hf O O O O Hf O O Hf O Hf Hf Hf O O Hf Hf O Hf O O O O O Hf O O O O O Hf Hf Hf O Hf O Hf O O O O O O Hf O O O O O Hf O Hf O O Ti O O Ti V V O O V O O O O O O O V O O V O O O O V", "tags": "111011101000100000101010100111110001000011100110010010100101111001100101112111111212122221212121122212221112112222121112212121122211112222221121111111111111111111111111111", "positions_angstrom": [[9.547, 9.725, 13.43], [8.114, 1.093, 9.364], [2.006, 5.758, 9.751], [2.651, 1.291, 7.388], [8.646, 8.615, 12.605], [9.92, 9.037, 10.311], [3.62, 8.354, 12.903], [8.625, 1.405, 6.279], [9.64, 6.606, 11.062], [2.862, 2.906, 7.319], [1.826, 6.92, 8.672], [10.411, 3.842, 6.229], [10.344, 9.112, 14.688], [6.499, 3.457, 7.552], [7.624, 4.631, 7.596], [4.256, 3.054, 6.397], [7.015, 5.874, 6.772], [8.949, 10.359, 5.856], [5.292, 8.295, 12.898], [7.37, 8.236, 5.73], [0.062, 10.441, 10.814], [3.783, 0.12, 7.426], [2.586, 4.309, 10.141], [3.461, 9.398, 6.395], [8.948, 8.05, 11.092], [7.291, 8.768, 8.937], [8.755, 1.414, 7.922], [1.791, 7.337, 15.671], [9.224, 5.435, 12.094], [7.493, 3.906, 10.358], [4.33, 6.954, 15.9], [5.036, 4.418, 12.175], [2.096, 7.242, 5.525], [6.136, 8.044, 8.047], [7.091, 1.838, 5.793], [2.708, 4.884, 15.384], [9.135, 4.276, 7.142], [0.604, 6.722, 6.013], [6.324, 7.329, 6.583], [3.176, 3.6, 8.777], [10.334, 2.386, 12.739], [0.2, 10.242, 12.409], [7.301, 2.36, 9.943], [7.843, 4.937, 9.16], [9.776, 2.42, 5.647], [7.508, 7.995, 10.335], [1.685, 8.339, 9.379], [1.421, 3.504, 6.812], [3.222, 7.095, 7.848], [8.706, 4.086, 11.39], [3.409, 7.758, 6.37], [8.639, 8.682, 7.978], [3.038, 6.425, 15.07], [4.869, 7.239, 5.861], [3.268, 8.86, 11.383], [10.0, 7.893, 5.748], [8.78, 8.806, 6.329], [1.57, 0.182, 10.269], [7.026, 10.352, 9.184], [6.15, 4.421, 11.03], [0.872, 3.586, 12.414], [5.373, 5.746, 13.126], [1.358, 3.516, 10.855], [5.224, 0.85, 7.201], [3.758, 9.966, 8.887], [0.086, 4.983, 12.819], [3.694, 4.517, 11.302], [0.204, 5.249, 5.392], [0.657, 6.54, 7.63], [2.648, 9.477, 9.999], [5.748, 2.313, 6.68], [9.409, 0.967, 10.34], [5.869, 4.101, 18.624], [6.255, 2.76, 20.763], [7.97, 2.744, 24.403], [2.162, 3.483, 13.362], [3.539, 0.96, 16.451], [4.787, 4.462, 20.219], [4.735, 8.071, 20.256], [3.747, 6.289, 20.543], [0.961, 2.762, 20.754], [2.72, 6.248, 24.397], [10.067, 8.034, 20.329], [10.412, 2.746, 24.346], [1.948, 9.969, 16.86], [7.972, 6.242, 24.398], [2.713, 9.747, 24.4], [10.366, 7.999, 22.389], [9.116, 7.996, 23.976], [8.356, 7.97, 19.174], [6.53, 9.743, 22.876], [9.075, 6.219, 20.572], [9.117, 0.993, 23.978], [7.023, 6.476, 17.736], [7.643, 4.49, 22.586], [0.81, 4.543, 18.784], [9.086, 10.055, 20.467], [3.864, 0.995, 23.976], [5.116, 0.994, 22.391], [7.645, 0.991, 22.59], [2.189, 2.895, 18.946], [5.116, 7.993, 22.389], [3.864, 7.996, 23.973], [3.866, 4.496, 23.977], [7.238, 2.784, 18.91], [6.24, 9.69, 20.787], [1.03, 6.261, 20.769], [1.28, 6.248, 22.87], [7.377, 9.77, 19.094], [6.325, 6.256, 20.464], [6.53, 6.242, 22.875], [7.644, 7.995, 22.588], [5.116, 4.494, 22.393], [10.367, 0.995, 22.39], [1.012, 9.688, 20.741], [10.413, 6.248, 24.343], [2.187, 6.269, 19.148], [3.122, 6.879, 13.454], [2.438, 2.747, 16.973], [2.394, 7.999, 22.582], [2.395, 0.998, 22.584], [3.646, 9.771, 20.472], [6.529, 2.741, 22.876], [5.686, 8.219, 16.573], [1.277, 9.748, 22.87], [8.699, 0.854, 18.472], [4.743, 0.998, 20.299], [10.408, 9.748, 24.345], [1.281, 2.747, 22.872], [2.719, 2.747, 24.402], [7.426, 9.766, 16.886], [6.796, 7.444, 14.917], [7.4, 2.286, 16.829], [9.046, 2.447, 20.324], [5.155, 9.743, 24.343], [9.117, 4.492, 23.973], [5.161, 2.743, 24.35], [5.162, 6.247, 24.349], [7.965, 9.744, 24.408], [2.395, 4.497, 22.586], [3.672, 2.724, 20.421], [10.06, 4.433, 20.3], [10.367, 4.493, 22.387], [2.121, 9.652, 18.973], [7.837, 3.031, 14.275], [9.685, 1.093, 15.948], [1.579, 9.065, 15.285], [0.78, 7.964, 18.769], [0.286, 3.266, 15.206], [9.351, 2.122, 14.241], [6.494, 7.033, 13.358], [8.288, 0.83, 16.806], [3.274, 7.973, 18.736], [4.656, 9.782, 16.277], [6.073, 3.11, 14.82], [8.592, 0.464, 13.794], [5.087, 1.974, 15.669], [6.14, 0.976, 18.886], [7.964, 6.114, 12.898], [5.212, 3.211, 13.224], [2.869, 9.33, 13.983], [5.795, 8.524, 18.592], [1.939, 3.201, 15.14], [3.284, 4.597, 18.809], [8.416, 4.534, 18.998], [10.108, 1.037, 20.356], [3.331, 0.945, 18.605], [5.922, 4.505, 15.52], [0.68, 1.012, 19.032], [2.387, 1.501, 14.901], [7.637, 6.198, 19.217]]}, "run_times": ["melt and quench of 2 cells with the learned potential PET-MAD, 64 runs (171 atoms): 2,806 to 5,474 s each on 4 vCPUs (AMD EPYC, Intel Xeon).", "r²SCAN relaxation, 127 runs (171 atoms): 115 to 875 s each on 16 vCPUs (AMD EPYC, Intel Xeon).", "HSE06 single point, 4 runs (171 atoms): 516 to 1,240 s each on 16 vCPUs (AMD EPYC, Intel Xeon)."]}